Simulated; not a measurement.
{"formula": "Ca2Ni3SnGe", "space_group": "Pmma", "property": "Bader charges", "method": {"name": "r²SCAN, with Bader's analysis of the density", "program": "our DFT code", "known_error": "In our tests on over 100 crystals, our DFT code's and VASP's mean charges of an element differed by 0.01 e in the median, and by about 0.3 e at most, in perchlorates, where our DFT code's match a calculation with all the electrons."}, "notes": ["Sites are numbered by element in the order of the structure's list, and are given only where an element's atoms differ by 0.05 e or more.", "A Bader charge is not an oxidation state: in a salt it's usually smaller, and in an alloy it also counts how the atoms share the space.", "Our own script averages the atoms' charges, and gives any maximum of the density on a bond between two like atoms of a non-metal or metalloid to those atoms.", "Electrons between the atoms, as in an electride, count as an atom's unless the density has a maximum there.", "The values leave out spin–orbit coupling."], "values": {"mean_charges_e": {"Ca": 1.36, "Ni": -0.46, "Sn": -0.36, "Ge": -0.99}, "charges_of_unlike_sites_e": {"Ca1": 1.4, "Ca2": 1.33, "Ni1": -0.3, "Ni2": -0.54}, "mean_basin_volumes_Å3": {"Ca": 14.7, "Ni": 16.2, "Sn": 27.0, "Ge": 28.7}}, "structure": {"cell": {"a": 8.977, "b": 4.19, "c": 7.122}, "sites": [["Ca", "2a", 0, 0, 0], ["Ca", "2f", 0.25, 0.5, 0.3309], ["Ni", "2e", 0.25, 0, 0.7069], ["Ni", "4j", 0.0835, 0.5, 0.6616], ["Sn", "2c", 0, 0, 0.5], ["Ge", "2f", 0.25, 0.5, 0.9066]], "relaxed_in": "r²SCAN", "starting_structure": "a calculated one, made by putting other elements into a structure from the Materials Project or the Crystallography Open Database and relaxing it with the learned potential PET-OMat"}, "ground_state": {"method": "r²SCAN", "program": "our DFT code", "energy_above_hull_meV_per_atom": 26, "magnetic_order": "none"}, "run_times": {"this_property": ["Our DFT code, r²SCAN single point with Bader charges (14 atoms, 360 k-points): 20 s on 16 vCPUs (AMD EPYC)."]}}